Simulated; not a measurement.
{"formula": "Y2CoF8", "space_group": "C2/m", "property": "band gap", "method": {"name": "HSE06, without phonons or spin–orbit coupling", "program": "dft", "known_error": "In our tests on 44 magnetic insulators of 3d metals, HSE06 missed the measured gap, mostly an edge of absorption, by 0.7 eV on average, and was usually too wide."}, "notes": ["The least direct gap is taken within one spin.", "HSE06's band edges were sought on its k-mesh, at points where the ground state's bands lie at or near their edges, and where its own levels pointed to a narrower gap. So a place that symmetry doesn't fix is usually taken from those bands, and is only rough.", "Excitations within a partly filled d shell can absorb light far below this gap.", "Coordinates of k are in the reciprocal axes of the conventional cell.", "The remaining notes are on the crystal's structure and ground state.", "r²SCAN+U can choose the wrong magnetic order, or give one to a crystal that really has none."], "caution": "The crystal's structure or ground state is in some doubt; see the notes after the results.", "values": {"band_gap_eV": 5.01, "gap_type": "indirect", "valence_top_at": "zone-boundary point k = (1, 0, 0)", "conduction_bottom_at": "zone-boundary point k = (0, 0, 0.5)", "least_direct_gap_eV": 5.1, "least_direct_gap_at": "near k = (0.17, 0, 0.25)", "sizes_of_the_largest_moments_within_atomic_spheres_μB": {"Co": 2.61}}, "structure": {"cell": {"a": 9.498, "b": 7.041, "c": 4.569, "beta": 108.36}, "sites": [["Y", "4i", 0.3248, 0, 0.6161], ["Co", "2a", 0, 0, 0], ["F", "4i", 0.1326, 0, 0.7529], ["F", "4i", 0.4213, 0, 0.2024], ["F", "8j", 0.1504, 0.1927, 0.2656]], "relaxed_in": "r²SCAN+U (U = 2.3 eV on Co)", "starting_structure": "a calculated one from the Alexandria database"}, "ground_state": {"method": "r²SCAN+U", "program": "dft", "energy_above_hull_meV_per_atom": 52, "band_gap_eV": 3.84, "magnetic_order": "ferromagnetic", "kind_of_order_is_decided_in_this_method": false}, "notes_on_the_results": {"notes": ["Both edges belong to the minority spin.", "The remaining notes are on the crystal's structure and ground state.", "The magnetic order is undecided, since the lowest states are too close to rank with confidence.", "The gap depends on the order: in r²SCAN+U and on the same k-points, another state, with opposed spins and no net moment, has a gap that is 0.06 eV wider."]}, "run_times": {"this_property": ["HSE06 single point with band energies (11 atoms, 36 k-points, bands at 4 k-points, spin-polarised): 23 s on 16 vCPUs (AMD EPYC)."]}}